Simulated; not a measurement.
{"formula": "La5SbTe5", "space_group": "C2/m", "property": "band gap", "method": {"name": "HSE06, without phonons or spin–orbit coupling, but for the values that name the coupling", "program": "dft", "known_error": "In our tests HSE06 closed several narrow gaps, of up to 0.3 eV, and an optical one of 0.75 eV. A zero can also be false where the real crystal has a lower symmetry."}, "notes": ["The calculation keeps the crystal's symmetry, so it could miss a gap that needs orbitals or charges to order, or atoms to pair."], "structure": {"cell": {"a": 14.442, "b": 6.462, "c": 9.118, "beta": 108.35}, "sites": [["La", "2a", 0, 0, 0], ["La", "4i", 0.3365, 0, 0.667], ["La", "4i", 0.3375, 0, 0.1703], ["Sb", "2b", 0, 0.5, 0], ["Te", "2d", 0, 0.5, 0.5], ["Te", "4i", 0.1654, 0, 0.3359], ["Te", "4i", 0.167, 0, 0.8315]], "relaxed_in": "r²SCAN+rVV10", "starting_structure": "a calculated one from the Alexandria database"}, "values": {"band_gap_eV": 0.0, "band_gap_with_spin_orbit_eV": 0.0}, "ground_state": {"method": "r²SCAN+rVV10", "program": "dft", "energy_above_hull_meV_per_atom": 29, "band_gap_eV": 0.0, "band_gap_with_spin_orbit_eV": 0.0, "magnetic_order": "none"}, "notes_on_the_results": {"notes": ["When HSE06 is made self-consistent with spin–orbit coupling, there is still no gap."]}, "run_times": {"this_property": ["HSE06 single point with band energies (11 atoms, 36 k-points, bands at 10 k-points): 34 s on 16 vCPUs (AMD EPYC).", "r²SCAN+SOC single point with band energies (11 atoms, 72 k-points, with a search for the band edges over many further k-points): 96 s on 16 vCPUs (AMD EPYC).", "HSE06+SOC single point with band energies (11 atoms, 36 k-points, bands at 3 k-points): 3.3 min on 32 vCPUs (AMD EPYC).", "r²SCAN single point (11 atoms, 30 k-points): 14 s on 4 vCPUs (AMD EPYC).", "r²SCAN single point (11 atoms, 240 k-points): 16 s on 16 vCPUs (AMD EPYC).", "r²SCAN single point with band energies (11 atoms, 120 k-points, bands at 172 k-points): 23 s on 16 vCPUs (AMD EPYC).", "Together these used 2.5 vCPU-hours."]}}